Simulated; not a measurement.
{"formula": "TiGe2F8", "space_group": "C2/m", "property": "phonon spectrum", "method": {"name": "harmonic phonons by finite displacements in r²SCAN+U+rVV10", "program": "Our DFT code for the forces and phonopy 4.13 for the interpolation, with our own scripts for the force constants and sums", "known_error": "In our tests of r²SCAN, 11 of 136 crystals with a measured structure had an imaginary mode, and in 7 crystals whose lowest mode was at 20i to 73i cm⁻¹, VASP's lay within 9 cm⁻¹ of it."}, "notes": ["The force constants are from frozen waves at 6 distinct wavevectors, on a superlattice that is at least 10 Å across.", "The LO–TO splitting is from Born charges and ε∞ found by perturbation theory in our DFT code with r²SCAN+U.", "The optical frequencies at Γ are without the shift of the longitudinal modes.", "The zone's boundary is listed only where a wave doubles the cell.", "The dispersion's lines are in the reciprocal axes of the conventional cell, and run from Γ up to the wave that doubles the primitive cell. A point with * is interpolated, which is least sure for the lowest branches, and can make a real mode imaginary. At ζ = 0 the longitudinal modes have their shift for that direction.", "A negative frequency is an imaginary one.", "Wavevectors q are in the reciprocal axes of the conventional cell.", "The remaining notes are on the crystal's structure and ground state.", "In our tests on five chlorides and bromides, the gap in r²SCAN with a U was up to 1.5 eV too narrow. We have tested no fluoride, whose gap may be several eV too narrow."], "caution": "Some of these results are doubtful; see the notes after them.", "structure": {"cell": {"a": 9.153, "b": 7.035, "c": 5.028, "beta": 105.05}, "sites": [["Ti", "2a", 0, 0, 0], ["Ge", "4i", 0.3533, 0, 0.7223], ["F", "4i", 0.1253, 0, 0.755], ["F", "4i", 0.3906, 0, 0.1005], ["F", "8j", 0.1218, 0.188, 0.2123]], "relaxed_in": "r²SCAN+U+rVV10 (U = 1.4 eV on Ti)", "starting_structure": "a calculated one from the Alexandria database"}, "values": {"has_imaginary_modes": true, "most_imaginary_frequency_cm-1": -104, "most_imaginary_at": "q = (1, 0, 1/2)", "highest_frequency_cm-1": 669, "optical_frequencies_at_gamma_cm-1": [-66, 20, 38, 93, 99, 106, 121, 140, 144, 146, 150, 168, 188, 212, 241, 265, 267, 268, 285, 295, 314, 326, 400, 416, 458, 483, 496, 499, 545, 598], "highest_longitudinal_frequency_at_gamma_cm-1": 669, "frequencies_at_zone_boundary_cm-1": {"q = (1, 0, 1/2)": [-104, -86, -30, 36, 55, 90, 91, 100, 110, 123, 125, 127, 142, 163, 185, 198, 206, 256, 263, 264, 291, 293, 294, 311, 319, 398, 464, 495, 502, 517, 517, 570, 594], "q = (1, 0, 0)": [-99, -92, 16, 52, 53, 78, 82, 102, 109, 114, 120, 136, 144, 163, 179, 195, 212, 249, 261, 284, 284, 291, 302, 312, 320, 403, 468, 470, 478, 483, 507, 598, 624], "q = (0, 0, 1/2)": [-42, -29, 22, 30, 42, 73, 79, 81, 95, 110, 137, 149, 153, 160, 179, 184, 207, 242, 260, 272, 272, 285, 296, 312, 326, 405, 418, 471, 489, 493, 503, 598, 665], "q = (1/2, 1/2, 0)": [-39, 35, 48, 62, 70, 88, 95, 114, 117, 123, 126, 157, 160, 183, 194, 206, 224, 236, 253, 262, 279, 296, 303, 314, 315, 405, 447, 473, 483, 498, 523, 593, 639], "q = (1/2, 1/2, 1/2)": [-26, 33, 34, 66, 70, 93, 93, 109, 110, 131, 131, 155, 162, 182, 187, 205, 213, 222, 251, 260, 282, 293, 301, 305, 317, 405, 447, 478, 499, 518, 552, 589, 599]}, "dispersion_cm-1": {"(ζ, 0, 0)": {"ζ = 0": [-66, 0, 0, 0, 38, 93, 99, 106, 121, 135, 144, 146, 148, 168, 188, 212, 231, 259, 265, 267, 285, 288, 295, 314, 326, 400, 416, 465, 483, 496, 539, 598, 645], "ζ = 1/2*": [-82, -32, 35, 61, 70, 73, 81, 97, 110, 113, 131, 148, 156, 165, 191, 195, 212, 255, 256, 277, 289, 293, 307, 314, 322, 402, 421, 472, 483, 501, 518, 598, 634], "ζ = 1": [-99, -92, 16, 52, 53, 78, 82, 102, 109, 114, 120, 136, 144, 163, 179, 195, 212, 249, 261, 284, 284, 291, 302, 312, 320, 403, 468, 470, 478, 483, 507, 598, 624]}, "(0, ζ, 0)": {"ζ = 0": [0, 0, 0, 20, 38, 93, 99, 106, 120, 140, 143, 146, 150, 168, 188, 210, 241, 265, 267, 268, 273, 286, 295, 314, 326, 400, 416, 458, 483, 499, 545, 598, 665], "ζ = 1/2*": [-46, -24, 51, 71, 79, 82, 105, 113, 120, 125, 140, 140, 155, 175, 177, 218, 232, 235, 246, 265, 278, 290, 301, 307, 318, 412, 436, 465, 483, 489, 557, 588, 644], "ζ = 1": [-99, -92, 16, 52, 53, 78, 82, 102, 109, 114, 120, 136, 144, 163, 179, 195, 212, 249, 261, 284, 284, 291, 302, 312, 320, 403, 468, 470, 478, 483, 507, 598, 624]}, "(0, 0, ζ)": {"ζ = 0": [-66, 0, 0, 0, 36, 38, 93, 99, 106, 121, 144, 146, 147, 152, 168, 188, 212, 244, 265, 267, 270, 285, 295, 314, 331, 400, 416, 458, 483, 496, 499, 598, 669], "ζ = 1/4*": [-58, -16, 23, 25, 33, 52, 87, 92, 100, 117, 139, 147, 150, 156, 175, 186, 209, 243, 262, 268, 274, 285, 297, 311, 329, 402, 417, 465, 488, 494, 499, 598, 667], "ζ = 1/2": [-42, -29, 22, 30, 42, 73, 79, 81, 95, 110, 137, 149, 153, 160, 179, 184, 207, 242, 260, 272, 272, 285, 296, 312, 326, 405, 418, 471, 489, 493, 503, 598, 665]}}, "density_of_states": {"bin_width_cm-1": 40, "percent_of_modes": [2, 9, 12, 10, 9, 6, 8, 14, 1, 0, 5, 3, 8, 2, 4, 2, 1], "percent_imaginary": 5.3}, "mean_frequency_cm-1": null, "zero_point_energy_meV_per_atom": null, "vibrational_entropy_J_per_K_mol_atoms": null, "isochoric_heat_capacity_J_per_K_mol_atoms": null}, "ground_state": {"method": "r²SCAN+U+rVV10", "program": "our DFT code", "energy_above_hull_meV_per_atom": 31, "magnetic_order": "none"}, "notes_on_the_results": {"notes": ["There are imaginary modes at 6 of the 6 wavevectors that were calculated. The lowest calculated mode is 104i cm⁻¹ at q = (1, 0, 1/2). It has 66% of its kinetic energy on F and 33% on Ge, and moves the atoms mostly along b. F moves furthest. So the crystal would distort at 0 K, unless zero-point motion prevents it. Heat can make such a structure stable, which harmonic phonons can't show.", "The sums over the modes don't count as values, since they need every mode to be real. With every imaginary mode, which is 5.3% of all, taken as a real one of the same size, the sums over the zone give a mean frequency of 251 cm⁻¹, a zero-point energy of 46.6 meV per atom, and at 298 K an entropy of 29.5 and a heat capacity of 21.4 J/(K·mol of atoms). The lowest gap in the spectrum runs from 333 to 398 cm⁻¹."]}, "run_times": {"this_property": ["Our DFT code, r²SCAN+U+rVV10 single point, 23 runs (11 atoms, 96 k-points): 13 to 21 s each on 4 vCPUs (AMD EPYC), summing to 6.2 min.", "Our DFT code, r²SCAN+U+rVV10 single point, 69 runs (22 atoms, 48 k-points): 7 to 15 s each on 16 vCPUs (AMD EPYC), summing to 13 min.", "Our DFT code, r²SCAN+U DFPT permittivity and Born charges with their ground state (11 atoms, 105 k-points, further k-points of its own for the field's response): 31 s on 16 vCPUs (AMD EPYC).", "phonopy, phonon spectrum and thermal properties from given force constants (11 atoms): 3 s on 4 vCPUs (AMD EPYC).", "phonopy, phonon density of states from given force constants (11 atoms): 5 s on 4 vCPUs (Intel Xeon).", "phonopy, phonon dispersion from given force constants (11 atoms): 2 s on 4 vCPUs (AMD EPYC).", "Together these used 3.9 vCPU-hours."]}}